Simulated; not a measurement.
{"formula": "TaNi6In", "space_group": "P4/mmm", "property": "plasma frequency and Fermi velocity", "method": {"name": "r²SCAN", "program": "The DFT code and BoltzTraP2 26.3.1", "known_error": "In our tests on 28 metals, its plasma frequencies missed the measured ones by 13% in the median and were mostly too high, most of all in the magnets Fe and FeSn, at 1.7 and 2.6 times the measured."}, "notes": ["BoltzTraP2 interpolated the bands from 195 irreducible k-points. The sums over the Fermi surface are at 300 K, without spin–orbit coupling. The plasma frequency is Drude's, unscreened. All electrons are taken to have one mean free path λ, which isn't calculated. Correlations that make electrons heavier are left out."], "structure": {"cell": {"a": 3.661, "c": 7.322}, "sites": [["Ta", "1a", 0, 0, 0], ["Ni", "1c", 0.5, 0.5, 0], ["Ni", "1d", 0.5, 0.5, 0.5], ["Ni", "4i", 0, 0.5, 0.2402], ["In", "1b", 0, 0, 0.5]], "relaxed_in": "r²SCAN", "starting_structure": "a calculated one, made by putting other elements into a structure from the Materials Project or the Crystallography Open Database and relaxing it with the learned potential PET-OMat"}, "values": {"plasma_frequency_eV": 2.32, "rms_fermi_velocity_1e5_m_per_s": 4.53, "resistivity_times_mean_free_path_1e-16_ohm_m2": 44.6, "lowest_plasma_frequency_eV": 2.22, "highest_plasma_frequency_eV": 2.37, "resistivity_times_mean_free_path_along_best_axis_1e-16_ohm_m2": 42.5, "resistivity_times_mean_free_path_along_worst_axis_1e-16_ohm_m2": 49.5}, "ground_state": {"method": "r²SCAN", "program": "dft", "energy_above_hull_meV_per_atom": 0, "magnetic_order": "none"}, "notes_on_the_results": {"notes": ["The plasma frequency is 2.37 eV in the ab plane and 2.22 along c, with a root mean square of 2.32. On their own k-mesh, these sums have 0.12 states per eV and atom at the Fermi level.", "The resistivity times λ is 42.5 × 10⁻¹⁶ Ω m² in the ab plane and 49.5 along c, with a harmonic mean of 44.6."]}, "run_times": {"this_property": ["r²SCAN single point with band energies, 2 runs (8 atoms, 432 k-points): 22 s (bands at 195 k-points) and 27 s (bands at 90 k-points) on 4 vCPUs (AMD EPYC).", "r²SCAN single point with band energies (8 atoms, 432 k-points, bands at 320 k-points): 10 s on 16 vCPUs (AMD EPYC).", "BoltzTraP2, band interpolation and Boltzmann transport, 2 runs (8 atoms, 7 bands): 5 s (195 irreducible k-points) and 6 s (90 irreducible k-points) on 4 vCPUs (AMD EPYC).", "Together these used 6.7 vCPU-minutes."]}}